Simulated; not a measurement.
{"formula": "Cs2RbH3", "space_group": "P-3m1", "property": "refractive index and optical absorption", "method": {"name": "r²SCAN+rVV10 by independent particles, moved to HSE06's gap, without excitons, local fields, phonons or spin–orbit coupling", "program": "dft", "known_error": "In our tests on 54 crystals with direct gaps over 1.2 eV, it missed the refractive index measured below the gap by 3% on average, while Abbe numbers were about a quarter too high, and absorption near the edge was often only half the measured."}, "notes": ["The onsets share the error of HSE06's gap. In our tests on 150 semiconductors to which it gave 1 to 4 eV, HSE06 missed the measured gap by 0.3 eV on average, and was up to about 1 eV too narrow in ionic ones.", "The remaining notes are on the crystal's structure and ground state.", "The gap in r²SCAN+rVV10 is typically 20 to 30% too narrow, by our tests."], "values": {"refractive_index_at_long_wavelengths": 1.68, "electronic_permittivity": 2.83, "refractive_index_at_589_nm": 1.74, "birefringence_at_long_wavelengths": 0.002, "birefringence_at_589_nm": 0.002, "abbe_number": 15, "onset_of_direct_absorption_at_1_per_μm_eV": 3.36, "onset_above_band_gap_eV": 0.02, "onset_of_direct_absorption_at_10_per_μm_eV": 3.89, "direct_absorption_at_589_nm_per_μm": 0, "efficiency_of_an_ideal_solar_cell_0.5_μm_thick_by_direct_absorption_percent": 1.9}, "structure": {"cell": {"a": 4.352, "c": 10.753}, "sites": [["Cs", "2d", "1/3", "2/3", 0.3277], ["Rb", "1a", 0, 0, 0], ["H", "1b", 0, 0, 0.5], ["H", "2d", "1/3", "2/3", 0.8471]], "relaxed_in": "r²SCAN+rVV10", "starting_structure": "a calculated one from the Open Quantum Materials Database"}, "ground_state": {"method": "r²SCAN+rVV10", "program": "dft", "energy_above_hull_meV_per_atom": 8, "magnetic_order": "none"}, "notes_on_the_results": {"notes": ["Every transition is moved up by 0.66 eV, which makes the least direct gap 3.36 eV, as in HSE06. That is also its band gap, to within 0.02 eV.", "The transition across r²SCAN+rVV10's least direct gap, at A, is allowed: its Kane energy 2|p|²/m is 1.37 eV, as a mean over polarisations (0.00 across c and 4.1 along c).", "Up to 10 eV, the mean ε₂, smoothed by 0.1 eV, has peaks of 1.7 at 5.2 eV, 3.0 at 6.4 eV, 3.0 at 7.6 eV and 1.3 at 8.9 eV."]}, "run_times": {"this_property": ["HSE06 single point with band energies (6 atoms, 81 k-points, bands at 3 k-points): 11 s on 16 vCPUs (Intel Xeon).", "r²SCAN+rVV10 single point with independent-particle optics (6 atoms, 144 k-points, 47 bands, k·p interpolation between the k-points): 18 s on 4 vCPUs (Intel Xeon).", "r²SCAN+rVV10 single point with independent-particle optics (6 atoms, 144 k-points, 1 k-point for the optics, 14 empty bands): 12 s on 4 vCPUs (Intel Xeon).", "Together these used 4.9 vCPU-minutes."]}}